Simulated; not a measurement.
{"property": "XPS core-level shifts at a defect", "host": "Hf₀.₅Zr₀.₅O₂ in hafnia's polar orthorhombic form, with Hf and Zr in alternate (001) planes", "formula": "HfZrO4", "space_group": "Pc", "defect": "La on a site of Hf next to an interstitial H", "symbol": "La_Hf–H_i(-2)", "charge": -2, "series": ["Core-level shifts of the host's atoms around a guest on a site of Hf next to an interstitial H in Hf₀.₅Zr₀.₅O₂ in hafnia's polar orthorhombic form, with Hf and Zr in alternate (001) planes"], "method": "Every value is calculated by DFT, and not measured, in the plane-wave PAW program VASP 6.6.1. The cell has 144 sites, on a lattice from r²SCAN in our DFT code, with one mean-value k-point, a cutoff of 410 eV and the PAW files H, Hf_sv_GW, La, O and Zr_sv. The start is the lowest state of this charge in an earlier search of many sites, shapes and spins, in r²SCAN and HSE06. Its relaxation is in the meta-GGA r²SCAN, as a closed shell. That state's bonds, charges and core levels are used to choose at most three atoms, within 5.5 Å of the defect. On that structure, r²SCAN, the screened hybrid HSE06 and the GGA PBEsol give each one's binding energy as the difference of two total energies (ΔSCF), without and with a whole core hole. Its electron leaves the cell, the valence electrons relax, and the atoms and the other core electrons are held. The hole has no spin, and there is no spin–orbit coupling. Such an energy holds a constant of the PAW file, so only its shift is given, from a reference in the same supercell. Our own code aligns each cell with the perfect one by its far atoms' core levels, and takes out the potential of a charged defect's images, as Kumagai and Oba's point charges (Phys. Rev. B 89, 195205) in the crystal's calculated static permittivity. Bader charges are from critic2, with the smooth valence density summed in the whole density's basins, so they can differ from all-electron ones. The warm-ups start from neutral atoms' density, which in a charged cell draws a harmless warning from VASP's mixer (BRMIX).", "definitions": "A positive shift is to a higher binding energy. It's that between two peaks of one sample, with one Fermi level, in the limit of few defects. A defect that moves the Fermi level also moves all the peaks together, which isn't counted. A charged defect's own potential is counted, with no screening by free carriers or by a nearby defect of the other sign. The initial-state part is from the Kohn–Sham core level in the ground state, and the screening part is the rest, which is negative where the electrons screen the hole better than at the reference. The final state is the one that an SCF with a closed shell reached, and there are no satellites, widths or intensities. Few atoms lie beside a dilute defect, so a shift doesn't show that its peak could be seen. A small v is a vacancy.", "lab_check": "This method missed its lab check, whose mark was a mean miss of 25%. On 36 shifts of a host's atom with one or two known bonds changed, r²SCAN's mean miss was 0.63 eV, or 56% of the measured shifts' mean size (59% in HSE06 and 52% in PBEsol). Of the 34 that were measured at 0.3 eV or more, it gave 33 the right sign and 1 almost no shift, but it gave the smaller shift of Si–H in silicon the wrong sign. All are lines of O, C, Si, Ge or As, so no metal's line was checked, and none was measured at a lone defect in a bulk crystal. They are of the same bond at a surface, at an interface or in a film, where its strain, screening and charge differ. Our shift was too large in 13 of the 14 where our defect was charged (mostly O–H), and too small in 15 of the 22 where it was neutral. On 6 shifts between two forms of a guest, mostly in heavily doped or implanted samples, r²SCAN's mean miss was 2.55 eV (89%), with every sign right. Most of that miss is from two shifts in SiO₂ between forms of opposite charge, which it made about 2.5 times too large.", "known_error": "In our tests in r²SCAN, a cell about twice as large moved 35 shifts at 16 charged defects by a mean 0.02 eV (1.5% of their mean size) and at most 0.08, and 12 shifts at 6 neutral ones by a mean 0.04 eV (6%) and at most 0.15, at a deep defect in silicon. A cutoff of 600 eV with harder PAW files for the light elements moved 20 shifts by a mean 0.01 eV (0.7%). Like atoms' core levels in the perfect cells differ by up to 0.04 eV, and mostly by under 0.01, so a shift of under 0.1 eV means little. Searching 61 defects again, with three times the random moves, found a lower state at 7 of their 183 stable charges (4%).", "notes": ["H has no core level.", "La's own line isn't given, as charge that falls into its 4f shell splits that line.", "In our tests on a few gas molecules, this PAW file for Hf, with its frozen core, made Hf 4f shifts from the HfO₂ molecule's line about 0.3 eV (19%) larger than all-electron ΔSCF's in PySCF."], "lines": [{"line": "O 1s", "atom": "O6", "which": "the O whose bonds the defect changes most, or one of several such, which is on or near a site of its own, 2.2 Å from the nearest part of the defect", "neighbours_in_r²SCAN": "2 Zr at 2.07 to 2.29 Å, 1 Hf at 2.14 Å, 1 La at 2.31 Å and 2 O at 2.38 to 2.39 Å", "Bader_charge_in_r²SCAN_e": -1.33, "against": "the line of O on the same kind of site in the perfect crystal", "shift_eV": {"r²SCAN": -0.38, "HSE06": -0.36, "PBEsol": -0.31}, "shift_from_the_mean_line_of_all_its_sites_eV": {"r²SCAN": -0.6, "HSE06": -0.6, "PBEsol": -0.54}, "agreement_between_methods": "The three methods agree on the sign. They span 0.07 eV, or 20% of their mean size.", "parts_in_r²SCAN_eV": {"initial_state": -0.32, "screening": -0.06}, "alignment_and_images_included_in_r²SCAN_eV": -0.15, "reference_sites_in_r²SCAN": [{"share": 0.25, "neighbours": "2 Hf at 2.12 to 2.24 Å and 2 Zr at 2.15 to 2.26 Å", "Bader_charge_e": -1.34, "shift_from_the_mean_eV": 0.21}, {"share": 0.25, "neighbours": "2 Hf at 2.13 to 2.25 Å and 2 Zr at 2.13 to 2.26 Å", "Bader_charge_e": -1.34, "shift_from_the_mean_eV": 0.23}, {"is_this_atom's": true, "share": 0.25, "neighbours": "2 Hf at 2.04 to 2.13 Å and 1 Zr at 2.17 Å", "Bader_charge_e": -1.32, "shift_from_the_mean_eV": -0.22}, {"share": 0.25, "neighbours": "2 Zr at 2.04 to 2.16 Å and 1 Hf at 2.13 Å", "Bader_charge_e": -1.32, "shift_from_the_mean_eV": -0.22}]}, {"line": "Hf 4f", "atom": "Hf4", "which": "the Hf whose bonds the defect changes most, or one of several such, which is on or near a site of its own, 2.2 Å from the nearest part of the defect", "neighbours_in_r²SCAN": "7 O at 2.10 to 2.30 Å and 1 H at 2.15 Å", "Bader_charge_in_r²SCAN_e": 2.61, "against": "the line of Hf in the perfect crystal", "shift_eV": {"r²SCAN": -0.28, "HSE06": -0.29, "PBEsol": -0.29}, "agreement_between_methods": "The three methods agree on the sign. They span 0.01 eV, or 3% of their mean size.", "parts_in_r²SCAN_eV": {"initial_state": -0.16, "screening": -0.12}, "alignment_and_images_included_in_r²SCAN_eV": -0.15, "reference_sites_in_r²SCAN": [{"neighbours": "7 O at 2.04 to 2.25 Å", "Bader_charge_e": 2.66}]}, {"line": "Zr 3d", "atom": "Zr3", "which": "the Zr whose bonds the defect changes most, or one of several such, which is on or near a site of its own, 2.0 Å from the nearest part of the defect", "neighbours_in_r²SCAN": "7 O at 2.01 to 2.29 Å and 1 H at 2.02 Å", "Bader_charge_in_r²SCAN_e": 2.59, "against": "the line of Zr in the perfect crystal", "shift_eV": {"r²SCAN": -0.66, "HSE06": -0.72, "PBEsol": -0.65}, "agreement_between_methods": "The three methods agree on the sign. They span 0.07 eV, or 10% of their mean size.", "parts_in_r²SCAN_eV": {"initial_state": -0.51, "screening": -0.15}, "alignment_and_images_included_in_r²SCAN_eV": -0.15, "reference_sites_in_r²SCAN": [{"neighbours": "7 O at 2.04 to 2.26 Å", "Bader_charge_e": 2.67}]}], "structure_in_r²SCAN": {"shape": "One H lies between the sites, with 1 Zr at 2.02 Å, 1 Hf at 2.15 Å, 4 O at 2.22 to 2.30 Å and 1 La at 2.35 Å. One La lies on a 7-fold site of Hf, with 8 O at 2.31 to 3.06 Å and 1 H at 2.35 Å. Those two atoms are 2.35 Å apart. Of the host's other atoms, these have drawn together: O–Zr from 3.23 to 2.29 Å.", "largest_force_eV_per_Å": 0.03, "triplet_above_the_closed_shell_at_this_structure_and_k_point_eV": 4.28, "nearest_and_most_shifted_atoms": {"columns": "atom, x, y and z (Å from the defect's middle), Bader charge (e), and initial-state shift (eV; Hf 4f, O 1s and Zr 3d) from its own site in the perfect crystal, or for one of the defect's own atoms from its reference", "rows": ["H1 -0.175 -1.139 0.218 -0.55 –", "La2 0.176 1.139 -0.218 +2.11 –", "Zr3 -0.075 -1.425 2.213 +2.59 -0.51", "Hf4 -2.259 -1.405 -0.247 +2.61 -0.16", "O5 -1.222 -2.926 1.019 -1.34 -0.34", "O6 -1.112 -0.200 -1.598 -1.33 -0.32", "O7 -1.852 -0.342 1.528 -1.33 +0.01", "O8 1.576 -2.424 0.982 -1.34 -0.15", "O9 -1.236 2.430 1.093 -1.33 -0.43", "O10 2.120 0.195 -1.125 -1.32 -0.44", "O11 0.843 0.342 1.925 -1.31 -0.47", "O12 1.438 2.762 -1.589 -1.35 -0.54", "O13 -1.426 2.476 -1.580 -1.32 -0.46", "O14 1.587 2.738 1.081 -1.33 -0.47", "O15 -1.252 -2.763 -1.552 -1.35 -0.13", "O16 1.318 -2.347 -1.584 -1.35 -0.28", "O17 -1.799 -0.315 -3.875 -1.30 -0.50"]}, "primitive_cell_Å": ["0.0000 5.0511 0.0000", "-0.0077 0.0000 5.0781", "5.2654 0.0000 -0.0080"], "supercell_matrix": [[-2, 1, -1], [1, -2, -1], [-1, -2, 1]], "nearest_image_Å": 12.5}, "run_times": ["r²SCAN relaxation in VASP, with core levels and a triplet's single point (145 atoms): 1,263 s on 16 vCPUs (AMD EPYC).", "r²SCAN relaxation of the perfect cell in VASP, with core levels (144 atoms): 748 s on 16 vCPUs (AMD EPYC).", "r²SCAN single point in VASP, and its Bader charges in critic2, 2 runs (144 to 145 atoms): 165 to 243 s each on 16 vCPUs (AMD EPYC, Intel Xeon).", "r²SCAN single points without a core hole and with each, in VASP, from a semilocal warm-up, 4 runs (144 to 145 atoms): 438 to 2,394 s each on 16 vCPUs (AMD EPYC, Intel Xeon).", "HSE06 single point without a core hole, in VASP, from a semilocal warm-up, 2 runs (144 to 145 atoms): 1,276 to 2,185 s each on 16 vCPUs (AMD EPYC).", "HSE06 single point with a core hole, in VASP, from a semilocal warm-up, 9 runs (144 to 145 atoms): 953 to 1,808 s each on 16 vCPUs (AMD EPYC, Intel Xeon).", "PBEsol single points without a core hole and with each, in VASP, from a semilocal warm-up, 4 runs (144 to 145 atoms): 208 to 652 s each on 16 vCPUs (AMD EPYC, Intel Xeon).", "PBEsol single point without a core hole, in VASP, from a semilocal warm-up (144 atoms): 122 s on 16 vCPUs (AMD EPYC)."]}